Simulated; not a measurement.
{"formula": "Zr2Cu3Al", "space_group": "P6_3/mmc", "property": "a calculation that gave no result", "of": {"calculation": "magnetocrystalline anisotropy", "settings": {"functional": "r2SCAN", "self-consistent": false}}, "method": {"name": "magnetocrystalline anisotropy, for the crystal as relaxed in r²SCAN", "program": "dft"}, "notes": ["The remaining notes are on the crystal's structure and ground state.", "r²SCAN can give a metal moments that are too large, or that the real one lacks, and can choose the wrong order."], "structure": {"cell": {"a": 5.169, "c": 8.135}, "sites": [["Zr", "4f", "1/3", "2/3", 0.0594], ["Cu", "6h", 0.8301, 0.6602, 0.25], ["Al", "2a", 0, 0, 0]], "relaxed_in": "r²SCAN", "starting_structure": "a calculated one from the Alexandria database"}, "ground_state": {"method": "r²SCAN", "program": "dft", "energy_above_hull_meV_per_atom": 27, "magnetic_order": "ferromagnetic"}, "notes_on_the_results": {"notes": ["The anisotropy is not settled, since the spins' response to spin–orbit coupling could not be solved."]}, "run_times": {"this_calculation": ["r²SCAN single point with force-theorem magnetic anisotropy, stopped by an error (12 atoms, 245 k-points, spin-polarised): 28 s on 16 vCPUs (AMD EPYC)."]}}